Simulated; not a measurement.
{"material": "A free film of polar orthorhombic (Pca2₁) Hf0.5Zr0.5O2 with (110) faces, 8 layers of cations thick, at its crystal's own lattice, with 3 × (HCl taken up) on each face of the cell", "series": ["A free film of polar orthorhombic (Pca2₁) Hf0.5Zr0.5O2 with (110) faces, 8 layers of cations thick, at its crystal's own lattice, with both faces ended alike. What changes is the ending.", "A free film of a compound in the phase polar orthorhombic (Pca2₁) with (110) faces, 8 layers of cations thick, at its crystal's own lattice, with 3 × (HCl taken up) on each face of the cell. What changes is the compound.", "A free film of Hf0.5Zr0.5O2 with faces that come from the fluorite cube's {110}, 8 layers of cations thick, at its crystal's own lattice, with 3 × (HCl taken up) on each face of the cell. What changes is the phase and its face.", "A free film of polar orthorhombic (Pca2₁) Hf0.5Zr0.5O2 with (110) faces, 8 layers of cations thick, at its crystal's own lattice, with n × (HCl taken up) on each face of the cell. What changes is the number n."], "method": "Plane-wave PAW DFT in VASP 6.6.1, with static nuclei and a 600 eV cutoff, on a neutral periodic film of Zr8Hf8O32Cl6H6 with 14 Å of vacuum and a dipole correction. It was cut from the crystal's r²SCAN+rVV10 structure (indexed on a cell of 5.249, 5.038 and 5.061 Å at 90.0°, 90.0° and 90.0°), with a face of 5.061 × 7.274 Å at 90.0°. Hf and Zr fill alternate planes, which cross the film. Energies are on a 2×1 k-mesh that is shifted off Γ. Levels are on a 2×2 one with Γ, which can miss a band's edge, and so are HSE06's energies, as differences from r²SCAN+rVV10's. One-shot HSE06 is HSE06's energy and levels on r²SCAN+rVV10's orbitals, without self-consistency. There is no vibrational energy, substrate or electrode. The learned potential PET-MAD, with an electrostatic term of ours, relaxed 696 arrangements of a face on 1 cut of the crystal, with the inside held, and then 48 whole films. It also relaxed 2 starts made from the forms that like films take at another thickness or strain, in a smaller cell or in a like compound, or from its own with Hf and Zr exchanged. With steps from PET-MAD, r²SCAN+rVV10 relaxed 4 structures, and this is the lowest that keeps the phase. The others ended +0.07, +0.09 and +0.12 eV from it. No larger cell was searched, and no other phase unless this film or a like one fell into it. Every atom was free, with no symmetry. The other functionals' values are single points on that structure and on its crystal's. By our own marks, a film keeps its phase if at most a twentieth of its middle layers' bonds break, as few are new, and as vectors they lie within 0.35 Å of the crystal's on average. A bond that moves by over 1.2 Å counts as broken.", "known_errors": ["We have no measured energy for this sort of ending.", "The crystals' ionisation energies in HSE06, one-shot or self-consistent, against 9 from photoemission on oxides and GaN: 7% off on average (our mark is 10%), and 3 are too large in size; the changes between them are 71% off (mark 50%), and 24 of 27 go the right way. This missed our marks.", "A search with twice the effort, from another seed, found a lower form, by over 0.02 J/m², in 3 of 34 films with an ending or moved ions that keep their phase. The largest gain was 0.09 J/m², or 8% of their mean surface energy.", "The records give the forms so found, but a film with no such start may have missed as much.", "With hydrogen on the faces, the levels depend on which of several nearly tied arrangements is lowest. In 33 of our first 94 watered films with several forms, those within 0.1 eV of each other differed by over 0.5 eV in the vacuum's step, and by up to 1.9 eV, or 30% of an ionisation energy.", "In PBEsol, Quantum ESPRESSO's energies for each area differ from VASP's by 1.1% on average, in 82 of our bare films.", "On average over the 306 of our bare Hf0.5Zr0.5O2 films that had both, one-shot HSE06 differs from self-consistent HSE06 by 0.2% in the energy for each area, +0.05 eV (+0.6%) in the ionisation energy and +0.13 eV (+2.4%) in the gap."], "thickness_at_the_crystal's_density_nm": 1.45, "r²SCAN+rVV10_phase": "Of the 78 bonds that its middle has as cut, it has broken 0, and it has made 0 new. As vectors they lie 0.11 Å from the crystal's. The coordination there is 6.7. So it keeps its phase.", "energies": {"about": "The film's energy over that of its crystal and the gases, for the area of its two faces, so it's their mean. The cell takes up 6 HCl, as free molecules at 0 K.", "surface_energy_J_per_m2": {"r²SCAN+rVV10": -0.331, "r²SCAN": -0.31, "PBEsol": -0.382, "LDA": -0.664, "one-shot HSE06": -0.243}, "the_compound's_usual_phase": "monoclinic (P2₁/c)", "the_film's_energy_over_that_phase's_crystal_and_the_gases_meV_per_cation": {"r²SCAN+rVV10": -55.7, "r²SCAN": -33.6, "PBEsol": -54.0, "LDA": -146.8, "one-shot HSE06": -3.1}, "its_own_crystal's_part_of_that_meV_per_cation": {"r²SCAN+rVV10": 39.3, "r²SCAN": 55.3, "PBEsol": 55.8, "LDA": 43.9, "one-shot HSE06": 66.7}, "coverage": "8.15 × (HCl taken up) per nm²", "energy_of_the_change_from_the_bare_film_eV": {"for": "each (HCl taken up)", "r²SCAN+rVV10": -1.757, "r²SCAN": -1.556, "PBEsol": -1.511, "LDA": -1.875, "one-shot HSE06": -1.406, "methods_agree_on_the_sign": "yes"}}, "r²SCAN+rVV10_stress": {"about": "The film's stress beyond its crystal's, as the mean of its two faces. It's positive where a face would shrink, and x is along the cell's first axis.", "surface_stress_N_per_m": {"xx": -2.61, "yy": -1.76, "xy": 0.0}}, "r²SCAN+rVV10_polarisation": {"cations'_mean_shift_against_the_anions_along_x_y_and_the_normal_A": {"in_the_crystal": [-0.289, 0.0, 0.0], "in_the_film's_middle": [-0.257, 0.0, 0.0]}, "about_that_shift": "The film's is the crystal's, plus the mean change in each middle cation's offset from the centre of the 8 anions that are its nearest in the unstrained crystal.", "that_shift_in_the_middle_along_the_crystal's_as_percent_of_it": 89}, "levels_eV": {"the_top's_vacuum_over_the_bottom's": {"r²SCAN+rVV10": 0.01, "r²SCAN": 0.01, "PBEsol": 0.01, "LDA": 0.01}, "about_the_edges": "Against the vacuum beside each face. The film's own edges are its last filled and first empty levels, wherever in the film they lie. The crystal's edges are those of the bulk, placed by the mean potential at the middle layers' cations, so they leave out surface states and confinement.", "the_film's_own_edges": {"r²SCAN+rVV10": {"top": {"ionisation_energy": 8.2, "electron_affinity": 4.09}, "bottom": {"ionisation_energy": 8.19, "electron_affinity": 4.09}, "gap": 4.1}, "one-shot HSE06": {"top": {"ionisation_energy": 8.84, "electron_affinity": 3.63}, "bottom": {"ionisation_energy": 8.84, "electron_affinity": 3.62}, "gap": 5.22}}, "the_crystal's_edges": {"r²SCAN+rVV10": {"top": {"ionisation_energy": 8.68, "electron_affinity": 4.1}, "bottom": {"ionisation_energy": 8.68, "electron_affinity": 4.09}, "gap": 4.58}, "one-shot HSE06": {"top": {"ionisation_energy": 9.44, "electron_affinity": 3.61}, "bottom": {"ionisation_energy": 9.43, "electron_affinity": 3.6}, "gap": 5.83}}, "change_in_the_crystal's_ionisation_energy_from_the_bare_film_as_the_faces'_mean": {"r²SCAN+rVV10": 2.52, "one-shot HSE06": 2.52, "methods_agree_on_the_sign": "yes"}}, "r²SCAN+rVV10_structure": {"about": "Coordinations are Hoppe's effective ones, with their weighted bond lengths. An anion's charge is Bader's, with its hydrogens'. A face's anions are those down to 1.2 Å under its outer layer of cations.", "space_group_within_0.05_A": "P2_1", "its_cut_leaves_two_like_faces": true, "the_crystal": {"coordination": 6.8, "bond_A": 2.139, "bader_charge_e": 2.67, "anions": ["4 O on 3 cations at 2.11 Å, -1.33 e", "4 O on 4 cations at 2.18 Å, -1.34 e"]}, "layers_of_cations_from_the_top": {"coordination": [6.6, 6.3, 6.7, 6.7, 6.7, 6.7, 6.3, 6.6], "bond_A": [2.219, 2.142, 2.137, 2.134, 2.134, 2.137, 2.142, 2.218], "bader_charge_e": [2.63, 2.65, 2.67, 2.67, 2.67, 2.67, 2.65, 2.63]}, "spacings_between_them_A": [1.694, 1.993, 1.637, 2.025, 1.638, 1.992, 1.695], "their_changes_from_the_crystal's_percent": [7.5, -3.2, 3.9, -1.7, 3.9, -3.2, 7.5], "each_face's_anions_and_any_foreign_ones_inside": {"top": ["2 Cl on 1 cation at 2.53 Å, -0.66 e", "1 Cl on 2 cations at 2.60 Å, -0.68 e", "3 O on 3 cations at 2.08 Å, -1.30 e", "1 OH on 3 cations at 2.25 Å, -0.69 e", "1 OH2 on 1 cation at 2.19 Å, -0.01 e"], "bottom": ["2 Cl on 1 cation at 2.53 Å, -0.66 e", "1 Cl on 2 cations at 2.60 Å, -0.68 e", "3 O on 3 cations at 2.08 Å, -1.30 e", "1 OH on 3 cations at 2.25 Å, -0.69 e", "1 OH2 on 1 cation at 2.19 Å, -0.01 e"]}, "cell_A": [[5.061, 0.0, 0.0], [0.0, 7.274, 0.0], [0.0, 0.0, 31.4]], "fractional_positions": {"Cl": "0.6633 0.2643 0.7773; 0.0317 0.6904 0.7718; 0.1559 0.1455 0.7247; 0.6564 0.1005 0.2754; 0.5322 0.5556 0.2283; 0.1638 0.9816 0.2227", "H": "0.5691 0.9813 0.7713; 0.3530 0.8190 0.7667; 0.3437 0.5372 0.7363; 0.8436 0.7082 0.2638; 0.8537 0.4267 0.2334; 0.0697 0.2643 0.2287", "O": "0.5356 0.8590 0.7593; 0.4627 0.5321 0.7116; 0.9381 0.5075 0.6914; 0.6343 0.0149 0.6820; 0.1055 0.8083 0.6695; 0.4974 0.3105 0.6435; 0.5802 0.6997 0.6403; 0.0029 0.2564 0.6402; 0.0847 0.5990 0.5934; 0.5055 0.0110 0.5930; 0.0058 0.9772 0.5881; 0.5987 0.4883 0.5668; 0.1061 0.2794 0.5504; 0.4962 0.7830 0.5278; 0.6038 0.1630 0.5234; 0.9967 0.7584 0.5225; 0.4969 0.4872 0.4776; 0.1039 0.0826 0.4767; 0.9962 0.4626 0.4723; 0.6063 0.9663 0.4496; 0.0984 0.7574 0.4332; 0.5061 0.2686 0.4120; 0.0056 0.2344 0.4072; 0.5846 0.6467 0.4067; 0.5039 0.9893 0.3599; 0.0801 0.5456 0.3598; 0.9981 0.9351 0.3565; 0.6060 0.4376 0.3306; 0.1351 0.2307 0.3180; 0.4384 0.7383 0.3087; 0.9629 0.7137 0.2885; 0.0362 0.3866 0.2408", "Zr": "0.7566 0.7601 0.7038; 0.2666 0.0379 0.6458; 0.7565 0.2426 0.5867; 0.2470 0.5266 0.5305; 0.7470 0.7190 0.4696; 0.2568 0.0029 0.4134; 0.7670 0.2080 0.3542; 0.2568 0.4856 0.2963", "Hf": "0.7205 0.2827 0.6999; 0.2387 0.5324 0.6499; 0.7426 0.7561 0.5822; 0.2484 0.0124 0.5341; 0.7484 0.2331 0.4660; 0.2427 0.4895 0.4179; 0.7391 0.7135 0.3502; 0.2210 0.9629 0.3001"}}, "run_times": ["a crystal's r²SCAN+rVV10 relaxation in VASP, with steps from PET-MAD, 2 runs (12 atoms): 219 to 255 s each on 16 vCPUs (AMD EPYC).", "a search of the faces with the learned potential PET-MAD, 5 runs (48 to 60 atoms): 135 to 426 s each on 16 vCPUs (AMD EPYC, Intel Xeon).", "a film's r²SCAN+rVV10 relaxation in VASP, with steps from PET-MAD, 5 runs (48 to 60 atoms): 415 to 795 s each on 16 vCPUs (AMD EPYC).", "relaxations with the learned potential PET-MAD, 5 runs (48 to 60 atoms): 32 to 72 s each on 8 vCPUs (AMD EPYC, Intel Xeon).", "a film's single points in VASP, in r²SCAN+rVV10, r²SCAN, PBEsol and the LDA, with Bader's charges by critic2, 2 runs (48 to 60 atoms): 600 to 1,005 s each on 16 vCPUs (AMD EPYC).", "a film's one-shot HSE06 single point in VASP, after one in r²SCAN+rVV10, 2 runs (48 to 60 atoms): 728 to 1,253 s each on 16 vCPUs (AMD EPYC).", "a crystal's single points in VASP, in r²SCAN+rVV10, r²SCAN, PBEsol and the LDA, with Bader's charges by critic2 (12 atoms): 133 s on 8 vCPUs (AMD EPYC).", "a crystal's one-shot HSE06 single point in VASP, after one in r²SCAN+rVV10, 3 runs (12 atoms): 177 to 210 s each on 8 vCPUs (AMD EPYC).", "a crystal's single points in VASP, in r²SCAN+rVV10, r²SCAN, PBEsol and the LDA, with Bader's charges by critic2, 2 runs (12 atoms): 215 to 322 s each on 16 vCPUs (AMD EPYC).", "a film's HSE06 single point in VASP, after one in r²SCAN+rVV10 (48 atoms): 4,729 s on 32 vCPUs (AMD EPYC).", "a crystal's HSE06 single point in VASP, after one in r²SCAN+rVV10 (12 atoms): 884 s on 32 vCPUs (AMD EPYC).", "a molecule's r²SCAN+rVV10 relaxation in VASP, and its single points in the other functionals (2 atoms): 239 s on 16 vCPUs (AMD EPYC)."]}